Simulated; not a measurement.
{"formula": "Ca2Zn(BO3)2", "space_group": "C2/m", "property": "refractive index and optical absorption", "method": {"name": "r²SCAN by independent particles, moved to HSE06's gap, without excitons, local fields, phonons or spin–orbit coupling", "program": "dft", "known_error": "In our tests on 54 crystals with direct gaps over 1.2 eV, it missed the refractive index measured below the gap by 3% on average, while Abbe numbers were about a quarter too high, and absorption near the edge was often only half the measured."}, "notes": ["The onsets share the error of HSE06's gap. In our tests on 19 crystals other than halides to which it gave over 6 eV, HSE06 missed the measured gap, mostly an edge of absorption, by 0.65 eV on average, and was usually too narrow.", "The remaining notes are on the crystal's structure and ground state.", "The gap in r²SCAN is typically 20 to 30% too narrow, by our tests."], "values": {"refractive_index_at_long_wavelengths": 1.76, "electronic_permittivity": 3.08, "refractive_index_at_589_nm": 1.77, "refractive_index_at_589_nm_by_polarisation": {"at 6° from c": 1.74, "along b": 1.78, "nearly perpendicular to the bc plane": 1.8}, "birefringence_at_long_wavelengths": 0.061, "birefringence_at_589_nm": 0.063, "abbe_number": 62, "onset_of_direct_absorption_at_1_per_μm_eV": 6.52, "onset_above_band_gap_eV": 0.5, "onset_of_direct_absorption_at_10_per_μm_eV": 7.65, "direct_absorption_at_589_nm_per_μm": 0, "efficiency_of_an_ideal_solar_cell_0.5_μm_thick_by_direct_absorption_percent": 0.0}, "structure": {"cell": {"a": 8.758, "b": 5.039, "c": 5.874, "beta": 117.71}, "sites": [["Ca", "4i", 0.2033, 0, 0.6842], ["Zn", "2a", 0, 0, 0], ["B", "4i", 0.4515, 0, 0.2409], ["O", "4i", 0.2772, 0, 0.1387], ["O", "8j", 0.0449, 0.2658, 0.2912]], "relaxed_in": "r²SCAN", "starting_structure": "a calculated one from the Open Quantum Materials Database"}, "ground_state": {"method": "r²SCAN", "program": "dft", "energy_above_hull_meV_per_atom": 44, "magnetic_order": "none"}, "notes_on_the_results": {"notes": ["Every transition is moved up by 1.20 eV, which makes the least direct gap 6.08 eV, as in HSE06. The band gap in HSE06 is 6.02 eV, and without phonons nothing is absorbed between the two.", "The transition across r²SCAN's least direct gap, at Γ, is forbidden or nearly so: its Kane energy 2|p|²/m is under 0.01 eV. The first transition at that point whose mean Kane energy is 1 eV or more lies 0.92 eV higher.", "Direct absorption that is under 1 per μm, but can still matter in a thick piece, begins at the least direct gap of 6.08 eV.", "Some polarisation reaches 1 per μm at 6.35 eV, and at 7.47 eV all of them do, a spread of 1.12 eV. The first polarisation lies along b and the last at 5° from c, 90° apart.", "Up to 13 eV, the mean ε₂, smoothed by 0.1 eV, has a peak of 5.0 at 9.4 eV."]}, "run_times": {"this_property": ["HSE06 single point with band energies (11 atoms, 48 k-points, bands at 4 k-points): 8 s on 16 vCPUs (AMD EPYC).", "r²SCAN single point with independent-particle optics (11 atoms, 144 k-points, 72-point k-mesh for the optics, 76 bands, k·p interpolation between the k-points): 53 s on 4 vCPUs (AMD EPYC).", "r²SCAN single point with independent-particle optics (11 atoms, 144 k-points, 1 k-point for the optics, 29 empty bands): 13 s on 4 vCPUs (AMD EPYC).", "Together these used 6.5 vCPU-minutes."]}}